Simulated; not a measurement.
{"formula": "C3H8INO2", "space_group": "P2_1/c", "property": "refractive index and optical absorption", "method": {"name": "r²SCAN+rVV10 by independent particles, moved to HSE06's gap, without excitons, local fields, phonons or spin–orbit coupling", "program": "dft", "known_error": "In our tests on three crystals of molecules or rare-gas atoms the refractive index was 6 to 9% too high, partly because their relaxed cells are denser than the measured ones."}, "notes": ["If p, d or f levels of I form a band edge, spin–orbit coupling mixes them, which can brighten a weak or forbidden transition, though not one that parity forbids, and can shrink the spread between polarisations.", "The onsets rest on HSE06's gap, which is too narrow in such crystals, and leave out excitons, which lower a real edge and so take back much of that error, or reverse it. In our two tests, that gap lay 0.3 and 0.4 eV above the measured edge of absorption.", "Coordinates of k are in the reciprocal axes of the conventional cell.", "The remaining notes are on the crystal's structure and ground state.", "In a crystal of molecules, the gap in r²SCAN+rVV10 was typically 35 to 45% narrower than by G₀W₀ in our tests.", "With spin–orbit coupling a gap in r²SCAN+rVV10 is usually too narrow, so it needn't be nearer the real one than the gap without."], "caution": "Some of these results are doubtful; see the notes after them.", "values": {"refractive_index_at_long_wavelengths": 1.65, "electronic_permittivity": 2.73, "refractive_index_at_589_nm": 1.68, "refractive_index_at_589_nm_by_polarisation": {"along b": 1.67, "at 36° from a": 1.68, "at 18° from c": 1.69}, "birefringence_at_long_wavelengths": 0.027, "birefringence_at_589_nm": 0.027, "abbe_number": 38, "onset_of_direct_absorption_at_1_per_μm_eV": 5.02, "onset_above_band_gap_eV": 0.0, "onset_of_direct_absorption_at_10_per_μm_eV": 6.48, "direct_absorption_at_589_nm_per_μm": 0, "efficiency_of_an_ideal_solar_cell_0.5_μm_thick_by_direct_absorption_percent": 0.0}, "structure": {"cell": {"a": 7.706, "b": 5.696, "c": 16.501, "beta": 108.71}, "sites": [["C", "4e", 0.0691, 0.1841, 0.3679], ["C", "4e", 0.1712, 0.5869, 0.4253], ["C", "4e", 0.2272, 0.1444, 0.8948], ["H", "4e", 0.0541, 0.6634, 0.3762], ["H", "4e", 0.1133, 0.5484, 0.0903], ["H", "4e", 0.1344, 0.5558, 0.4827], ["H", "4e", 0.1876, 0.0587, 0.767], ["H", "4e", 0.2851, 0.7109, 0.4407], ["H", "4e", 0.3378, 0.2267, 0.9462], ["H", "4e", 0.3524, 0.2615, 0.8072], ["H", "4e", 0.3927, -0.0203, 0.8335], ["O", "4e", 0.0022, 0.6498, 0.0707], ["O", "4e", 0.0172, 0.0932, 0.2974], ["N", "4e", 0.2937, 0.11, 0.8206], ["I", "4e", 0.4148, 0.114, 0.6306]], "relaxed_in": "r²SCAN+rVV10", "starting_structure": "a measured one from the Crystallography Open Database"}, "ground_state": {"method": "r²SCAN+rVV10", "program": "dft", "energy_above_hull_meV_per_atom": 115, "magnetic_order": "none"}, "notes_on_the_results": {"notes": ["Every transition is moved up by 0.84 eV, which makes the least direct gap 5.02 eV, as in HSE06. That is also its band gap, to within 0.02 eV.", "The transition across r²SCAN+rVV10's least direct gap, at the zone-boundary point k = (0.5, 0, 0), is weak: its Kane energy 2|p|²/m is 0.34 eV, as a mean over polarisations. The first transition at that point whose mean Kane energy is 1 eV or more lies 1.45 eV higher.", "Some polarisation reaches 1 per μm at 5.02 eV, and at 5.29 eV all of them do, a spread of 0.27 eV. The first polarisation lies at 9° from c and the last along a, 78° apart.", "Up to 12 eV, the mean ε₂, smoothed by 0.1 eV, has peaks of 0.43 at 5.3 eV and 5.4 at 8.3 eV.", "Spin–orbit coupling, which is left out, narrows the least direct gap by 0.23 eV, and may move the onsets by as much."]}, "run_times": {"this_property": ["HSE06 single point with band energies (60 atoms, 8 k-points, bands at 5 k-points): 34 s on 16 vCPUs (Intel Xeon).", "r²SCAN+rVV10 single point with independent-particle optics (60 atoms, 32 k-points, 16-point k-mesh for the optics, 265 bands, k·p interpolation between the k-points): 63 s on 16 vCPUs (Intel Xeon).", "r²SCAN+rVV10 single point with independent-particle optics (60 atoms, 32 k-points, 1 k-point for the optics, 95 empty bands): 40 s on 16 vCPUs (Intel Xeon).", "Together these used 37 vCPU-minutes."]}}